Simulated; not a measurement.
{"material": "amorphous SiO₂/largely crystalline HfO₂ with an oxide layer of 75% Sr and 25% Nb", "family": "dipole layers between amorphous silica and largely crystalline hafnia", "design": {"dopant": "Nb", "codopant": "Sr", "share": 75}, "added_cations_1e14_per_cm2": {"Nb": 1.81, "Sr": 5.44}, "method": "Learned potentials made this structure. NEP89 quenched the two films, and PET-MAD relaxed them, and then, with every mass set to 25 u, melted the middle of the stack at 5000 K, held it at 3200 K for 4.5 ps, cooled it to 1400 K in 9 ps and then to 100 K, and relaxed it. r²SCAN at 500 eV (PAW, Γ point, dipole correction) then relaxed it for up to 12 steps, towards 0.12 eV/Å. Atoms tagged 0 stayed where the potentials put them, and those tagged 2 moved as one body. The undoped stacks' and crystalline oxides' values were calculated beforehand in the DFT code, with the same PAW files. A threshold shift is the vacuum step of a blank, which is the same stack with a layer of HfO₂, less this stack's.", "check_against_measurements": "This method missed its check: for six elements, differences between mean shifts were 0.32 V off, where 0.25 was allowed and predicting no change gives 0.44. That supports a large change's direction, and not its size. The other quantities are unchecked. No measured shift was compared for Nb. Measured with Sr alone, in other stacks: the most negative of five caps of unknown dose (Kirsch et al., Applied Physics Letters, 2008), whose shifts were 0.25 to 0.6 V in size (Sivasubramani et al., VLSI Symposium 2007).", "limits": "There is no silicon channel, gate metal or fixed charge, and the layer was put at the interface by hand. The potentials have no explicit long-range electrostatics. PET-MAD's energies favour large dipoles more than r²SCAN's do, so it probably exaggerates differences between layers. The slab's free faces can set its gap. The melt's height is fixed by an assumed volume for each oxide, which the added thickness mostly repeats.", "note": "This is one small glass. Its step scatters from glass to glass by 0.6 to 1.2 V, depending on the layer, so only the mean of many is a prediction. A state's shares are as the DFT code divides it among the atoms, and another division would give other shares.", "zero_of_the_shifts": "The blank only adds HfO₂ to HfO₂, which should shift nothing, yet its vacuum step lies 0.26 ± 0.05 V from that of the stack with no layer, for an unknown cause. So the zero of these shifts is unsure by about that much, and those from the blank were mostly more negative than the measured ones.", "threshold_shift_of_all_cells_V": {"mean": -0.974, "standard_error": 0.083, "cells": 128, "mean_from_the_stack_with_no_layer": -0.709}, "r2SCAN": {"vacuum_step_hafnia_less_silica_eV": -0.414, "slab_gap_eV": 3.683, "highest_filled_state_shares": {"O": 0.95, "Si": 0.0, "Hf": 0.05, "Sr": 0.0, "Nb": 0.0}, "lowest_empty_state_shares": {"O": 0.32, "Si": 0.02, "Hf": 0.01, "Sr": 0.01, "Nb": 0.65}, "threshold_shift_V": -0.863, "largest_force_left_eV_per_angstrom": 1.258, "dopants": {"Nb": {"effective_coordination_number": 4.55, "oxygen_bond_angstrom": 1.924, "share_of_its_oxygens_on_Si": 0.45, "share_of_its_oxygens_on_Hf": 0.36}, "Sr": {"effective_coordination_number": 5.62, "oxygen_bond_angstrom": 2.58, "share_of_its_oxygens_on_Si": 0.54, "share_of_its_oxygens_on_Hf": 0.42}}, "Si_O_Si_bridges": 42, "oxygens_on_one_Si": 12, "O_O_bonds": 0}, "structure_from_the_learned_potentials": {"cell_angstrom": [10.5, 10.5, 29.0], "elements": "O O O O O O Si O Si Si Si O O O O O Si Si Si O O O O O O Si Si Si O O O Si O O O O Si O O O O Si O O O O Si Si O O Si Si O O Si O O O O O Si Si Si Si O O O Si O O O Si O O Hf O O Hf Hf Hf O O O Hf O O O O Hf O O O Hf O O Hf O O O O Hf O Hf O O Hf O O O O O O Hf Hf Hf O Hf Hf O O O Hf Hf O Hf O O O Hf O Hf O O O O O O O O Hf Hf O O Hf O Sr O O Sr Sr O O O Sr Nb Nb O O O O Sr Sr O", "tags": "0100011001001011101011011001110111101000011011110111000011000001101010102222111211211221221221212221112212222111221111111222111212112121212222111111111111111111111", "positions_angstrom": [[2.609, 7.785, 8.184], [8.593, 5.7, 11.698], [5.663, 5.964, 8.401], [4.306, 8.141, 6.236], [8.296, 1.01, 6.072], [9.269, 8.189, 11.739], [8.716, 4.064, 11.311], [8.242, 5.737, 7.396], [5.286, 4.387, 8.335], [0.529, 3.404, 13.249], [10.488, 8.053, 6.35], [6.395, 3.799, 7.325], [3.047, 3.202, 10.73], [2.153, 3.563, 5.616], [5.412, 3.762, 9.82], [1.35, 9.935, 9.196], [2.295, 4.557, 11.155], [8.825, 5.439, 5.91], [1.323, 8.306, 8.983], [3.838, 4.085, 7.673], [4.502, 1.269, 9.804], [3.307, 5.836, 11.16], [0.274, 1.742, 5.906], [7.38, 3.464, 11.905], [5.359, 9.772, 13.001], [6.728, 1.001, 6.403], [0.624, 3.317, 6.15], [5.662, 8.969, 11.64], [7.857, 7.058, 9.605], [9.857, 0.062, 10.759], [6.477, 1.127, 8.03], [5.618, 0.279, 9.164], [8.777, 4.708, 17.99], [6.275, 9.968, 10.448], [4.93, 2.283, 12.165], [6.797, 8.0, 7.42], [0.245, 3.562, 9.28], [1.538, 8.068, 5.832], [9.853, 0.628, 8.1], [2.889, 5.972, 6.16], [6.051, 10.086, 5.979], [2.897, 7.43, 11.459], [0.716, 2.055, 9.729], [4.785, 4.361, 5.256], [4.196, 8.396, 11.077], [1.1, 4.699, 10.08], [1.987, 8.578, 16.826], [0.184, 0.546, 9.468], [9.567, 6.902, 5.612], [9.184, 3.857, 9.732], [9.537, 9.801, 12.173], [8.118, 7.18, 11.188], [9.976, 4.324, 5.58], [4.895, 9.647, 8.3], [7.15, 6.618, 8.213], [6.222, 2.207, 5.419], [2.505, 7.64, 12.966], [1.58, 7.725, 10.482], [7.487, 4.775, 5.147], [0.604, 3.731, 7.704], [3.409, 4.463, 6.139], [5.507, 8.925, 6.982], [6.265, 3.812, 5.705], [4.575, 2.657, 10.671], [6.66, 7.64, 11.84], [0.049, 7.833, 8.002], [9.948, 3.318, 12.067], [2.859, 7.511, 6.6], [1.722, 4.391, 12.678], [9.984, 9.557, 6.001], [1.065, 1.933, 13.626], [9.77, 0.587, 6.493], [8.807, 3.624, 21.839], [1.814, 8.875, 21.846], [7.058, 10.288, 22.325], [3.558, 1.229, 23.853], [0.011, 2.286, 19.929], [3.535, 0.861, 18.682], [1.801, 3.427, 19.713], [5.309, 2.376, 23.427], [6.56, 0.988, 16.392], [1.484, 7.462, 17.915], [3.563, 8.92, 23.804], [10.494, 0.87, 18.419], [5.73, 7.404, 17.972], [1.811, 6.153, 22.037], [7.06, 6.479, 23.849], [10.413, 4.779, 20.16], [7.059, 5.038, 22.323], [1.81, 3.625, 21.842], [4.806, 2.278, 17.961], [5.312, 3.622, 21.84], [3.559, 10.288, 22.328], [0.126, 7.469, 20.0], [8.809, 8.873, 21.843], [8.851, 8.615, 19.749], [0.061, 6.479, 23.851], [5.308, 0.901, 22.039], [7.06, 1.23, 23.849], [0.159, 10.044, 20.067], [6.109, 3.002, 16.481], [3.481, 10.036, 20.224], [8.808, 2.376, 23.424], [3.561, 3.671, 23.798], [8.78, 7.222, 18.26], [1.812, 7.624, 23.429], [1.81, 0.903, 22.038], [0.059, 1.231, 23.851], [3.561, 6.477, 23.849], [2.063, 9.819, 17.96], [1.83, 1.87, 18.289], [3.626, 4.727, 20.1], [0.06, 10.29, 22.327], [3.56, 5.038, 22.323], [0.039, 6.019, 18.443], [10.345, 4.24, 14.441], [5.222, 3.47, 19.701], [7.13, 6.131, 18.62], [7.066, 4.76, 20.18], [0.897, 8.901, 15.668], [10.352, 6.034, 16.348], [5.31, 7.625, 23.425], [1.81, 2.376, 23.427], [0.059, 8.921, 23.802], [5.329, 8.587, 19.672], [5.336, 3.471, 14.833], [3.578, 2.217, 20.141], [8.809, 0.9, 22.036], [1.852, 8.574, 19.782], [5.308, 8.873, 21.84], [7.178, 0.652, 18.376], [7.065, 7.477, 20.138], [5.31, 6.15, 22.034], [5.233, 10.097, 18.247], [7.057, 8.922, 23.799], [1.601, 4.706, 18.214], [7.06, 3.672, 23.801], [7.084, 9.999, 20.136], [0.057, 3.672, 23.798], [0.059, 5.04, 22.324], [8.81, 7.625, 23.428], [8.81, 6.152, 22.037], [8.829, 9.955, 18.2], [8.771, 3.369, 19.673], [7.849, 5.837, 14.876], [3.221, 0.42, 12.436], [0.396, 9.77, 13.13], [3.377, 8.064, 16.272], [5.228, 9.394, 15.752], [3.645, 6.025, 17.794], [8.814, 1.96, 18.157], [7.998, 3.225, 15.819], [3.574, 7.564, 19.71], [6.87, 1.568, 13.457], [0.991, 0.272, 14.812], [9.031, 4.798, 15.754], [0.19, 0.938, 16.288], [5.826, 4.581, 17.887], [6.925, 2.234, 19.69], [2.801, 0.236, 14.904], [6.019, 5.0, 13.166], [0.464, 7.148, 13.992], [8.339, 10.386, 12.979]]}, "structure_after_r2SCAN": {"cell_angstrom": [10.5, 10.5, 29.0], "elements": "O O O O O O Si O Si Si Si O O O O O Si Si Si O O O O O O Si Si Si O O O Si O O O O Si O O O O Si O O O O Si Si O O Si Si O O Si O O O O O Si Si Si Si O O O Si O O O Si O O Hf O O Hf Hf Hf O O O Hf O O O O Hf O O O Hf O O Hf O O O O Hf O Hf O O Hf O O O O O O Hf Hf Hf O Hf Hf O O O Hf Hf O Hf O O O Hf O Hf O O O O O O O O Hf Hf O O Hf O Sr O O Sr Sr O O O Sr Nb Nb O O O O Sr Sr O", "tags": "0100011001001011101011011001110111101000011011110111000011000001101010102222111211211221221221212221112212222111221111111222111212112121212222111111111111111111111", "positions_angstrom": [[2.609, 7.785, 8.184], [8.797, 5.767, 11.589], [5.663, 5.964, 8.401], [4.306, 8.141, 6.236], [8.296, 1.01, 6.072], [9.239, 8.285, 11.698], [8.719, 4.138, 11.169], [8.242, 5.737, 7.396], [5.286, 4.387, 8.335], [0.375, 3.406, 13.143], [10.488, 8.053, 6.35], [6.395, 3.799, 7.325], [3.09, 3.093, 11.035], [2.153, 3.563, 5.616], [5.341, 3.77, 9.82], [1.316, 9.879, 9.25], [2.313, 4.498, 11.238], [8.825, 5.439, 5.91], [1.32, 8.256, 9.008], [3.838, 4.085, 7.673], [4.518, 1.259, 9.838], [3.362, 5.738, 11.16], [0.274, 1.742, 5.906], [7.381, 3.577, 11.756], [5.346, 9.722, 12.884], [6.728, 1.001, 6.403], [0.624, 3.317, 6.15], [5.648, 8.918, 11.534], [7.883, 7.086, 9.572], [9.765, 0.115, 10.654], [6.477, 1.127, 8.03], [5.627, 0.277, 9.163], [8.136, 4.822, 17.356], [6.329, 9.95, 10.405], [5.174, 2.256, 12.189], [6.797, 8.0, 7.42], [0.285, 3.551, 9.274], [1.538, 8.068, 5.832], [9.853, 0.628, 8.1], [2.889, 5.972, 6.16], [6.051, 10.086, 5.979], [2.996, 7.362, 11.388], [0.771, 2.036, 9.693], [4.785, 4.361, 5.256], [4.269, 8.284, 10.885], [1.228, 4.619, 10.053], [1.405, 8.628, 16.334], [0.195, 0.55, 9.44], [9.567, 6.902, 5.612], [9.218, 3.924, 9.598], [9.816, 9.812, 12.017], [8.142, 7.199, 11.156], [9.976, 4.324, 5.58], [4.895, 9.647, 8.3], [7.15, 6.618, 8.213], [6.222, 2.207, 5.419], [2.717, 7.573, 12.914], [1.613, 7.605, 10.472], [7.487, 4.775, 5.147], [0.604, 3.731, 7.704], [3.409, 4.463, 6.139], [5.507, 8.925, 6.982], [6.265, 3.812, 5.705], [4.643, 2.622, 10.746], [6.685, 7.631, 11.786], [0.049, 7.833, 8.002], [9.946, 3.316, 11.843], [2.859, 7.511, 6.6], [1.546, 4.5, 12.695], [9.984, 9.557, 6.001], [0.947, 1.95, 13.406], [9.77, 0.587, 6.493], [8.174, 3.746, 21.28], [1.181, 8.997, 21.287], [6.424, 10.411, 21.765], [2.924, 1.351, 23.294], [-0.649, 2.404, 19.382], [2.907, 0.95, 18.114], [1.183, 3.498, 19.173], [4.676, 2.498, 22.868], [5.974, 1.178, 15.789], [0.889, 7.537, 17.443], [2.929, 9.042, 23.245], [9.816, 1.008, 17.877], [5.118, 7.526, 17.38], [1.177, 6.275, 21.477], [6.427, 6.602, 23.29], [9.735, 4.907, 19.598], [6.425, 5.161, 21.764], [1.176, 3.747, 21.283], [4.25, 2.337, 17.464], [4.679, 3.744, 21.281], [2.925, 10.41, 21.769], [-0.513, 7.592, 19.476], [8.175, 8.995, 21.284], [8.222, 8.758, 19.188], [-0.573, 6.601, 23.292], [4.674, 1.024, 21.48], [6.426, 1.352, 23.29], [-0.482, 10.158, 19.493], [5.334, 3.218, 15.937], [2.869, 10.143, 19.667], [8.175, 2.498, 22.865], [2.927, 3.793, 23.239], [8.172, 7.334, 17.711], [1.178, 7.746, 22.87], [1.176, 1.025, 21.479], [-0.575, 1.353, 23.292], [2.928, 6.6, 23.29], [1.498, 9.868, 17.445], [1.193, 1.944, 17.767], [3.004, 4.825, 19.542], [-0.574, 10.412, 21.768], [2.926, 5.161, 21.764], [-0.564, 6.148, 17.93], [9.976, 3.982, 14.317], [4.599, 3.568, 19.182], [6.506, 6.278, 18.069], [6.469, 4.896, 19.625], [0.262, 8.919, 15.22], [9.899, 6.118, 15.814], [4.677, 7.747, 22.866], [1.176, 2.498, 22.868], [-0.575, 9.043, 23.243], [4.701, 8.713, 19.131], [4.189, 4.049, 14.696], [2.951, 2.313, 19.583], [8.176, 1.022, 21.477], [1.244, 8.667, 19.256], [4.674, 8.995, 21.281], [6.507, 0.834, 17.806], [6.429, 7.605, 19.574], [4.677, 6.273, 21.475], [4.616, 10.2, 17.683], [6.423, 9.044, 23.24], [0.97, 4.784, 17.698], [6.426, 3.795, 23.242], [6.442, 10.132, 19.57], [-0.577, 3.794, 23.239], [-0.574, 5.162, 21.765], [8.177, 7.747, 22.868], [8.177, 6.274, 21.478], [8.156, 10.115, 17.648], [8.128, 3.496, 19.13], [7.64, 6.088, 14.344], [3.154, 0.565, 12.499], [0.818, 9.709, 12.57], [2.722, 7.995, 15.738], [4.684, 9.258, 15.368], [3.029, 6.036, 17.206], [8.159, 2.149, 17.541], [7.059, 3.576, 14.813], [2.97, 7.663, 19.154], [7.121, 1.492, 13.47], [0.527, 0.271, 14.446], [8.546, 4.897, 15.321], [-0.4, 1.042, 15.797], [5.218, 4.69, 17.403], [6.322, 2.352, 19.195], [2.329, 0.213, 14.832], [5.702, 4.873, 12.996], [0.542, 7.02, 13.638], [9.112, 10.647, 13.187]]}, "run_times": ["melt and quench of 2 cells with the learned potential PET-MAD, 64 runs (163 atoms): 3,030 to 8,620 s each on 4 vCPUs (AMD EPYC, Intel Xeon).", "r²SCAN relaxation, 128 runs (163 atoms): 146 to 1,236 s each on 16 vCPUs (AMD EPYC, Intel Xeon).", "HSE06 single point, 4 runs (163 atoms): 432 to 804 s each on 16 vCPUs (AMD EPYC)."]}